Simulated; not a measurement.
{"formula": "TiSeO3F2", "space_group": "P2_1/c", "property": "spin–orbit splittings at the band edges", "method": {"name": "r²SCAN with spin–orbit coupling", "program": "dft", "known_error": "In our tests on 11 semiconductors with no atom heavier than tellurium, r²SCAN's split-off energies were typically 5% under the measured ones (in Carrier and Wei, arXiv:cond-mat/0403409), while its gaps are usually too narrow, and its spin splittings have had only one test against measurement (Sakano et al., arXiv:1205.3005)."}, "notes": ["The bands, and so the gap, were made self-consistent with spin–orbit coupling, with no atom moved.", "The crystal has an inversion, which with time reversal keeps every level twofold, so no band's spins are split.", "Coordinates of k are in the reciprocal axes of the conventional cell.", "The remaining notes are on the crystal's structure and ground state.", "In a wide-gap oxide of Ti, V, Nb, Ta, Mo or W, the gap in r²SCAN+rVV10 is typically 0 to 15% below the measured edge of absorption, by our tests."], "structure": {"cell": {"a": 6.524, "b": 7.309, "c": 17.319, "beta": 112.12}, "sites": [["Ti", "4e", 0.1171, 0.1015, 0.372], ["Ti", "4e", 0.1216, 0.5792, 0.3723], ["Se", "4e", 0.3387, 0.1592, 0.642], ["Se", "4e", 0.4448, 0.6614, 0.6433], ["O", "4e", 0.052, 0.1589, 0.8732], ["O", "4e", 0.1656, 0.1622, 0.1292], ["O", "4e", 0.1828, 0.5209, 0.1466], ["O", "4e", 0.394, 0.52, 0.3547], ["O", "4e", 0.4074, 0.1585, 0.3678], ["O", "4e", 0.4772, 0.6793, 0.7511], ["F", "4e", 0.0168, 0.0972, 0.2494], ["F", "4e", 0.1953, 0.6586, 0.8603], ["F", "4e", 0.2175, 0.0629, 0.4828], ["F", "4e", 0.2649, 0.6093, 0.4833]], "relaxed_in": "r²SCAN+rVV10", "starting_structure": "a guess, made by putting other elements into another crystal's structure, and relaxing or resizing it with learned potentials"}, "values": {"r²SCAN_gap_without_the_coupling_eV": 3.37, "r²SCAN_gap_with_the_coupling_eV": 3.36, "valence_top_at": "near k = (0.38, 0, −0.33)", "conduction_bottom_at": "Γ", "valence_spin_splitting_meV": 0, "valence_spin_splitting_coefficient_α_eV_Å": 0, "conduction_spin_splitting_meV": 0, "conduction_spin_splitting_coefficient_α_eV_Å": 0}, "ground_state": {"method": "r²SCAN+rVV10", "program": "dft", "energy_above_hull_meV_per_atom": 0, "magnetic_order": "none"}, "notes_on_the_results": {"notes": ["Without the coupling, neither edge is a threefold level that lies clear of the other bands, so no split-off energy is given."]}, "run_times": {"this_property": ["r²SCAN single point, 2 runs (56 atoms): 8 s (18 k-points) and 44 s (60 k-points) on 16 vCPUs (Intel Xeon).", "r²SCAN single point with band energies, 2 runs (56 atoms, 18 k-points): 41 s (bands at 38 k-points) and 1.7 min (bands at 57 k-points) on 16 vCPUs (Intel Xeon).", "r²SCAN+SOC single point with band energies (56 atoms, 18 k-points, with a search for the band edges over many further k-points): 1.7 min on 16 vCPUs (Intel Xeon).", "Together these used 79 vCPU-minutes."]}}